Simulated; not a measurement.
{"material": "amorphous As₇S₆₉Se₂₄", "nominal_atomic_percent": {"As": 7.0, "S": 69.0, "Se": 24.0}, "how_its_cells_were_made": "A learned potential (a NEP) cooled 6 melts of about 100 atoms (starting temperature 1200 K) at 0.7 K/ps, under 0.3 GPa, and another, PET-MAD, annealed them. VASP, in r²SCAN+rVV10 without spin, then relaxed each glass's atoms and volume at 0 K. The melts were cooled under a load, which was chosen to bring six trial glasses near their measured densities. So fast a quench leaves more disorder than a real glass has, and the composition may really crystallise or unmix.", "cell": "Number 1 of 6. One cell's values scatter about the glass's.", "atoms_in_the_cell": {"As": 6, "S": 68, "Se": 24}, "structure": {"method": "A learned potential's quench, last relaxed in r²SCAN+rVV10 by our DFT code.", "cubic_cell_side_angstrom": 14.131, "positions_angstrom": {"As": [[4.45, 0.42, 12.54], [7.68, 0.89, 6.74], [4.23, 3.99, 5.09], [2.17, 10.6, 13.17], [9.3, 11.68, 7.03], [3.02, 2.67, 0.16]], "S": [[4.87, 1.55, 9.23], [12.69, 4.98, 4.03], [7.03, 11.61, 6.99], [1.89, 5.93, 12.74], [6.54, 13.36, 7.89], [2.42, 11.17, 3.7], [13.11, 0.87, 5.22], [8.2, 4.15, 4.49], [13.38, 5.08, 10.97], [1.76, 0.62, 8.49], [5.07, 3.57, 9.63], [2.82, 7.58, 11.96], [13.54, 12.03, 8.53], [3.06, 12.08, 10.18], [11.41, 3.4, 3.7], [13.2, 10.63, 3.17], [9.02, 4.96, 12.97], [11.18, 10.67, 3.0], [11.74, 0.56, 10.92], [13.26, 8.68, 9.98], [3.22, 8.41, 6.59], [3.71, 2.79, 3.23], [7.0, 7.15, 6.85], [8.26, 3.91, 8.59], [12.27, 1.57, 6.96], [1.26, 4.8, 11.12], [7.25, 2.42, 3.84], [6.29, 4.15, 8.07], [8.52, 13.54, 13.63], [3.73, 0.54, 0.57], [3.72, 12.11, 5.02], [6.28, 1.85, 12.61], [7.86, 7.39, 8.82], [12.06, 6.55, 2.85], [10.38, 6.31, 12.31], [9.99, 3.46, 5.22], [3.49, 1.38, 7.7], [8.4, 7.3, 2.66], [13.49, 3.06, 7.67], [7.06, 2.49, 1.8], [5.96, 7.26, 13.5], [4.57, 13.71, 4.14], [13.98, 7.49, 8.49], [13.93, 12.21, 11.77], [3.6, 11.39, 8.37], [9.18, 10.95, 10.21], [10.96, 6.06, 8.39], [2.11, 4.74, 5.38], [9.59, 12.61, 9.1], [10.16, 8.93, 0.3], [7.72, 8.66, 5.74], [7.2, 10.43, 12.82], [3.66, 6.79, 7.76], [5.77, 5.52, 0.41], [0.92, 2.8, 1.04], [11.7, 13.86, 2.45], [9.77, 7.85, 8.68], [9.63, 8.22, 12.57], [1.4, 12.75, 13.01], [12.4, 6.87, 7.25], [0.21, 13.38, 5.6], [8.43, 8.95, 1.46], [11.07, 2.29, 11.75], [3.88, 10.91, 0.53], [3.89, 10.82, 11.63], [13.15, 6.53, 1.11], [13.66, 13.81, 1.78], [10.8, 12.22, 1.62]], "Se": [[2.8, 2.11, 11.96], [3.54, 9.78, 2.38], [9.84, 4.44, 0.9], [7.83, 0.53, 11.83], [6.98, 10.8, 10.67], [8.66, 1.73, 8.8], [9.42, 7.82, 4.55], [4.92, 6.99, 11.57], [2.11, 5.2, 7.52], [13.14, 11.72, 6.3], [5.17, 5.93, 3.94], [13.76, 1.24, 0.17], [9.11, 2.25, 0.96], [0.48, 2.18, 9.37], [12.62, 3.68, 12.56], [14.04, 9.99, 1.19], [2.79, 1.04, 4.11], [4.09, 5.94, 1.85], [9.46, 13.73, 5.81], [6.8, 12.24, 14.04], [12.17, 10.49, 9.27], [2.02, 9.94, 7.63], [12.01, 13.05, 12.46], [0.75, 7.84, 1.57]]}}, "density": {"method": "The volume that VASP's r²SCAN+rVV10 gave after the learned potential's quench.", "known_error": "It was about 4% under the measured density in 32 chalcogenide glasses and films.", "g_per_cm3": 2.66}, "thermal_conductivity": {"method": "Calculated by the harmonic theory of Allen and Feldman, in r²SCAN+rVV10 without spin, by our plane-wave PAW DFT code. That relaxed the cell's atoms again at its volume, to 0.003 eV/Å, and found its force constants by perturbation theory, at 300 eV and Γ. They were interpolated to 4×4×4 wavevectors, with the long-ranged forces of the Born charges. A mode's diffusivity sums its couplings to the others by the heat flux, and we gave that sum's delta function a Gaussian's standard deviation of 0.56 meV, which is four spacings of the lower half of the modes. The modes have Bose–Einstein statistics, and the structure is frozen at every temperature. Anharmonicity, the long free paths of sound waves, any electrons' heat and a film's interfaces are left out.", "known_error": "It usually reads low, and it failed its check on changes. For about 35 chalcogenide glasses and films at room temperature, it gave a median of about 0.75 of the measured value, and 0.6 to 1.15 for eight in ten. Most bulk selenides read about 0.7, as did Ge₂Sb₂Te₅, the best-measured film, while one laboratory's films and two Te-rich glasses mostly read high. It followed the changes among bulk Ge–Ga–Se glasses, but among like tellurides it did worse than assuming none. Other temperatures are unchecked, and many such glasses soften or crystallise below 600 K.", "at_300_k_w_per_m_k": 0.123, "along_x_y_and_z_at_300_k_w_per_m_k": [0.117, 0.136, 0.117], "by_temperature_w_per_m_k": {"100 K": 0.114, "150 K": 0.119, "200 K": 0.121, "250 K": 0.123, "300 K": 0.123, "400 K": 0.124, "500 K": 0.125, "600 K": 0.125}}, "dielectric_response": {"method": "Perturbation theory in r²SCAN+rVV10 by our DFT code, on one shifted k-point, with the ions' part from the harmonic modes at Γ. One soft mode can dominate that part in a cell.", "known_error": "These weren't checked against measurements, and defect levels in a quenched cell's gap can inflate them. In 99 chalcogenide cells the electronic constant was a median 6% above that of a method in VASP, and the static one 9%.", "electronic_dielectric_constant": 5.06, "static_dielectric_constant": 5.58, "mean_born_charges_e": {"As": 1.45, "S": -0.15, "Se": 0.07}}, "run_times": ["r²SCAN+rVV10 relaxation, perturbation theory with a field and Allen–Feldman sums in our DFT code (98 atoms): 889 s on 16 vCPUs (AMD EPYC)."]}